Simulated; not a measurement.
{"formula": "SrIrTeO6", "space_group": "P-31c", "property": "Mössbauer parameters", "of": {"nucleus": "193Ir"}, "method": {"name": "r²SCAN", "program": "dft", "known_error": "These runs use the DFT code's usual PAW data, as the ground state did."}, "notes": ["The hyperfine field rests on the calculated magnetic order, leaves out its orbital and dipolar parts, which can be as large, and isn't given as a value. It has hardly been tested at this nucleus, and may be several times off.", "Spin–orbit coupling is left out, which can move the gradients at and beside Ir and Te. In our tests it moved some heavy elements' by next to nothing, and Bi's in Bi₂Se₃ by over half.", "The gradients are those of the magnetic state, whose order, uneven filling of the orbitals or slight distortion can give a site a gradient or an asymmetry that the structure's symmetry forbids.", "The gradient at Ir depends on how its open d shell is filled, which spin–orbit coupling, left out here, can change. In our tests on four salts of Fe with nearly degenerate d orbitals, the splittings were mostly 1.6 to 3 times too large.", "The remaining notes are on the crystal's structure and ground state.", "The magnetic orders were compared without spin–orbit coupling, which is strong on Ir, and can change which is lowest.", "r²SCAN can choose the wrong magnetic order, or give one to a crystal that really has none."], "caution": "The crystal's structure or ground state is in some doubt; see the notes after the results.", "values": {"sites": {"Ir": {"isomer_shift_mm_per_s": -0.97, "quadrupole_splitting_mm_per_s": -4.85, "Vzz_1e21_V_per_m2": -31.0, "asymmetry": 0.31, "Vzz_axis": "at 85° to its shortest bond (to O)", "contact_hyperfine_field_T": null}}}, "structure": {"cell": {"a": 5.256, "c": 10.735}, "sites": [["Sr", "2b", 0, 0, 0], ["Ir", "2c", "1/3", "2/3", 0.25], ["Te", "2d", "2/3", "1/3", 0.25], ["O", "12i", 0.007, 0.3754, 0.6496]], "relaxed_in": "r²SCAN", "starting_structure": "a calculated one from the Alexandria database"}, "ground_state": {"method": "r²SCAN", "program": "dft", "energy_above_hull_meV_per_atom": 28, "magnetic_order": "antiferromagnetic", "kind_of_order_is_decided_in_this_method": false}, "notes_on_the_results": {"notes": ["The parameters are for atoms at rest. Velocities are for the γ ray of 73 keV. The splitting has the sign of eQVzz, for the ground level's tabulated quadrupole moment Q of +751 mb (Stone, IAEA, INDC(NDS)-0833, 2021).", "At Ir the calculation gives a contact hyperfine field of size 40.0 T.", "By Löwdin's projections in the DFT code, Ir's d orbitals hold 6.98 electrons, and dxy + dx²−y² − (dxz + dyz)/2 − dz² is −0.55, with z along the axis of Vzz. These counts move charge from anions to cations, so they compare only between sites with like neighbours, and to about 0.03 electron. A positive imbalance makes Vzz more positive, but uneven p orbitals, which aren't counted, often outweigh it.", "The isomer shift is against Ir metal, from the density at the nucleus by a straight line that is fitted to the measured shifts of 7 sites. So few sites make the known error itself unsure, and five of them are complex ions, which we calculated in salts of our own choice.", "The remaining notes are on the crystal's structure and ground state.", "The magnetic order is undecided, since the lowest states are too close to rank with confidence.", "The gap depends on the order: in r²SCAN and on the same k-points, another state, with a net moment of 1.0 μB per formula unit, has a gap that is 0.10 eV narrower.", "A distortion to a lower symmetry strains the crystal by up to 1.5% and shifts atoms by up to 0.05 Å, which is averaged out in the structure that is given.", "Without a U, the gap in r²SCAN of a compound with moments on an open d shell can be several times too narrow.", "We don't give the band gap with spin–orbit coupling, which is in doubt."]}, "run_times": {"this_property": ["r²SCAN single point with electric field gradients (18 atoms, 147 k-points, spin-polarised): 78 s on 4 vCPUs (Intel Xeon).", "r²SCAN single point (18 atoms, 147 k-points, spin-polarised): 54 s on 16 vCPUs (AMD EPYC).", "Together these used 20 vCPU-minutes."]}}